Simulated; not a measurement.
{"formula": "BiB3O6", "space_group": "C2", "property": "the electronic and static permittivities, Born charges and optical vibrations at Γ", "method": {"name": "the dielectric response, starting from the crystal as relaxed in HSE06+D3", "program": "our DFT code", "run_in": "HSE06+D3", "as_run": ["Our DFT code calculated the response to a field and the vibrations at Γ by perturbation theory in HSE06+D3, for the relaxed crystal. The force constants come from a coarser k-mesh than usual, and are corrected by the change that r²SCAN shows between the two."], "by_quantity": ["birefringence: HSE06+D3, of the electrons alone, at long wavelengths; in size", "refractive index: HSE06+D3, of the electrons alone, at long wavelengths"], "in_general": "Perturbation theory gives the electronic permittivity and, except in most magnets, the Born charges. Where it can't take the ground state's functional, another stands in. Harmonic vibrations give the ions' part. Against measurements, r²SCAN's electronic permittivity was typically 5% off (HSE06's 2%), at worst 31% high or 66% low, and the top frequency 3%. Across 120 crystals, r²SCAN's static permittivity was typically 4% off below 20, and 21% above. Our DFT code gives the electrons' response and force constants. A repeat uses VASP. Our own scripts take slopes where runs give only forces or Berry phases, impose symmetry and sum rules, find the modes, and apply Gonze and Lee's formulas."}, "notes": ["Our DFT code calculated the response to a field and the vibrations at Γ by perturbation theory in HSE06+D3, for the relaxed crystal. The force constants come from a coarser k-mesh than usual, and are corrected by the change that r²SCAN shows between the two."], "values": {"electronic_permittivity": 3.24, "static_permittivity": 8.6, "refractive_index": 1.8, "birefringence": 0.159, "lowest_optical_vibration_at_Γ_in_cm⁻¹": 136, "highest_vibration_at_Γ_without_the_longitudinal_shift_in_cm⁻¹": 1503, "highest_vibration_at_Γ_with_the_longitudinal_shift_in_cm⁻¹": 1556}, "structure": {"cell": {"a": 7.121, "b": 4.936, "c": 6.489, "beta": 105}, "sites": [["Bi", "2a", 0, 0, 0], ["B", "2b", 0, 0.7027, 0.5], ["B", "4c", 0.2482, 0.5498, 0.3051], ["O", "4c", 0.0918, 0.882, 0.6829], ["O", "4c", 0.1457, 0.5321, 0.4505], ["O", "4c", 0.2068, 0.6983, 0.1222]], "relaxed_in": "HSE06+D3", "starting_structure": "a measured one from the Crystallography Open Database"}, "notes_on_the_results": {"notes": ["Electronic permittivity ε∞, with the ions held: 3.02 along b, and from 3.10 to 3.60 in the plane of a and c, with a mean of 3.24. Well below the gap and above the vibrations, the mean gives a refractive index of 1.800, and the birefringence is 0.159.", "Born charges in e, as means over directions: Bi +4.15 (principal values +3.50, +3.66 and +5.28), B1 +2.81 (principal values +2.56, +2.73 and +3.13), B2 +2.25 (principal values +1.02, +2.72 and +3.01), O1 −2.01 (principal values −2.86, −2.32 and −0.85), O2 −1.75 (principal values −2.93, −1.35 and −0.96), O3 −1.97 (principal values −3.29, −1.85 and −0.78).", "Static permittivity, with the ions free and the cell held: 5.54 along b, and from 6.94 to 13.2 in the plane of a and c, with a mean of 8.57. Of the 5.33 that the ions add to the mean, 1.63 comes from the vibration at 136 cm⁻¹ (kinetic energy 49% O, 34% Bi and 16% B), 0.86 from that at 173 cm⁻¹ (66% O and 24% Bi) and 0.75 from that at 150 cm⁻¹ (76% O, 14% Bi and 10% B). The polar vibrations' mean frequency, weighted by what each adds and taken over inverse squares, is 181 cm⁻¹.", "Optical vibrations at Γ, without the longitudinal shift, run from 136 to 1503 cm⁻¹, and number 27. The lowest one's kinetic energy is 49% O, 34% Bi and 16% B, and the highest one's 68% B and 32% O. With the field that a long polar wave brings, the highest frequency in any direction is 1556 cm⁻¹."]}, "run_times": {"this_calculation": ["Our DFT code, HSE06+D3 DFPT Γ-point phonons with their ground state (10 atoms, 48 k-points): 17 min on 16 vCPUs (AMD EPYC).", "Our DFT code, r²SCAN DFPT Γ-point phonons with their ground state, 2 runs (10 atoms): 35 s (48 k-points) and 70 s (96 k-points) on 16 vCPUs (AMD EPYC).", "Our DFT code, HSE06 single point (10 atoms, 24 k-points): 12 s on 16 vCPUs (AMD EPYC).", "Our DFT code, HSE06 DFPT permittivity and Born charges with their ground state, 2 runs (10 atoms): 2.7 min (108 k-points) and 2.9 min (24 k-points) on 16 vCPUs.", "Together these used 6.6 vCPU-hours."]}}